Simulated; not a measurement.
{"material": "amorphous Dy₀.₉Al₀.₁O₁.₅ on GaN", "family": "amorphous insulators on GaN and silicon carbide", "design": {"channel": "GaN", "host": "Dy", "guest": "Al", "share": 0.1, "nitrogen": 0}, "what": "one cell of amorphous Dy₀.₉Al₀.₁O₁.₅", "formula": "Al4Dy36O60", "method": "Quenched from the melt with the learned potential PET-MAD, which also gave the vibrations, and relaxed with its cell in r²SCAN (our DFT code). The gap with vibrations is from one snapshot, so its difference from the gap at rest is noisy. A gap is at Γ. It passes over one filled level for every 20 anions, and up to as many empty ones that are spread over fewer than ten atoms. The optical permittivity is from r²SCAN in VASP.", "check_against_measurements": {"summary": "Barriers for holes were compared with 18 photoemission values from three groups, mostly of simple oxides on GaN. A change of insulator within one group's values was 0.63 eV off, against 1.03 eV for predicting no change, but among the metal oxides alone it was hardly better than predicting no change. Barriers for electrons failed the same check (1.6 eV off, no better than no change), and oxynitrides, the interface's own dipole and the other properties are unchecked.", "properties": {"barrier for holes": {"bar": "missed, with an error in a change of 0.63 eV, where 0.5 was allowed and predicting no change gives 1.03", "least_change_taken_as_resolved": "0.65 eV"}}, "failed": {"barrier for electrons": "an error in a change of 1.63 eV, against a bar of 0.50 and 1.60 for predicting no change"}}, "known_limit": "Against 12 measured cases on GaN and SiC, ten of this method's conduction edges were within about 0.8 eV, as often high as low. MgO's was about 3 eV too low, and that of an oxide of Al and Ti 1.5 eV too high. So a change in the barrier for electrons between insulators was no better than predicting none. Where our DFT code holds a lanthanide's 4f shell in the core, it uses pslibrary's PAW files with an added f projector. That projector was set by agreement with VASP, so a repeat in VASP isn't wholly independent.", "caveats": ["The learned potential treated Dy as Y. DFT has Dy with its 4f shell in the core, so the edges leave out any 4f levels.", "By our own rule, a cell is partly crystallised if its cations' strongest Bragg peak is over half a perfect crystal's. Glassy ones have 0.15 to 0.4 of it, and some lie between.", "The hybrid's gaps of these glasses can miss those of real films by about 2 eV either way. Silica's is 9.9 eV against a measured 8.9 (Afanas'ev and Stesmans, 2000), and MgO's barriers on GaN are 2.3 eV for holes and 0.1 for electrons, against a measured 1.2 and 2.8 (Supardan and colleagues, 2019)."], "quench_ps": 13.8, "partly_crystallised": false, "density_g_cm3": 7.884, "optical_permittivity_zz": 3.735, "gap_ev": {"r2scan": 4.093, "hse06": 5.059, "dielectric_dependent_pbe0": 5.95, "dielectric_dependent_pbe0_with_vibrations": 5.776}, "cations": {"Al": {"anions_around": 4.5, "median_bond_angstrom": 1.802}, "Dy": {"anions_around": 6.167, "median_bond_angstrom": 2.285}}, "largest_force_left_ev_angstrom": 0.016, "structure_from_learned_potential": {"lattice_angstrom": [[11.405, 0.0, 0.0], [0.0, 11.405, 0.0], [0.0, 0.0, 11.405]], "sites_fractional": [["Al", 0.0506, 0.6394, 0.258], ["Dy", 0.006, 0.1947, 0.5589], ["Al", 0.7974, 0.3595, 0.9287], ["Dy", 0.6875, 0.3571, 0.1733], ["Dy", 0.4983, 0.9957, 0.7698], ["O", 0.0344, 0.9996, 0.9536], ["O", 0.4814, 0.5559, 0.6919], ["Dy", 0.4619, 0.4738, 0.524], ["O", 0.7546, 0.5286, 0.2382], ["O", 0.5453, 0.6135, 0.0835], ["O", 0.6319, 0.2547, 0.322], ["O", 0.9262, 0.0302, 0.459], ["O", 0.0091, 0.7312, 0.9324], ["Dy", 0.9146, 0.5955, 0.0265], ["O", 0.5485, 0.6168, 0.437], ["O", 0.1945, 0.8537, 0.4179], ["O", 0.7182, 0.3887, 0.7932], ["O", 0.4562, 0.4021, 0.8967], ["Dy", 0.5853, 0.5488, 0.8945], ["O", 0.5716, 0.2962, 0.6068], ["Dy", 0.7309, 0.8302, 0.8623], ["O", 0.671, 0.9985, 0.209], ["Al", 0.3019, 0.7851, 0.8168], ["O", 0.7119, 0.7941, 0.493], ["Dy", 0.8727, 0.0774, 0.8374], ["O", 0.2777, 0.8674, 0.957], ["Dy", 0.5638, 0.2726, 0.8002], ["Dy", 0.5896, 0.8778, 0.3548], ["O", 0.6398, 0.8922, 0.7004], ["O", 0.7503, 0.5027, 0.5542], ["O", 0.9096, 0.2438, 0.9303], ["O", 0.4288, 0.8391, 0.2263], ["O", 0.3989, 0.6712, 0.8987], ["Dy", 0.3543, 0.0124, 0.1856], ["O", 0.8386, 0.1402, 0.6591], ["Dy", 0.7431, 0.6234, 0.4103], ["Dy", 0.1128, 0.5142, 0.5511], ["Dy", 0.5162, 0.1717, 0.4563], ["O", 0.2004, 0.6737, 0.2167], ["O", 0.0797, 0.2073, 0.2654], ["Dy", 0.0819, 0.0014, 0.3491], ["O", 0.6736, 0.2677, 0.9999], ["O", 0.4427, 0.8348, 0.4796], ["O", 0.4074, 0.8343, 0.7154], ["O", 0.8808, 0.8982, 0.7478], ["Dy", 0.339, 0.2763, 0.9979], ["Dy", 0.7863, 0.9563, 0.58], ["Dy", 0.4531, 0.779, 0.0427], ["O", 0.7613, 0.7193, 0.0327], ["O", 0.2892, 0.5694, 0.4796], ["Dy", 0.7921, 0.1248, 0.3258], ["O", 0.3754, 0.1097, 0.3366], ["O", 0.1786, 0.1072, 0.4998], ["Dy", 0.8473, 0.5412, 0.715], ["O", 0.208, 0.6754, 0.7619], ["O", 0.7398, 0.4849, 0.0145], ["O", 0.9999, 0.5715, 0.3848], ["O", 0.0386, 0.5097, 0.1599], ["O", 0.9284, 0.0133, 0.2151], ["Dy", 0.3266, 0.7223, 0.3689], ["Dy", 0.1024, 0.8492, 0.0582], ["Dy", 0.2939, 0.9352, 0.5622], ["O", 0.1927, 0.9094, 0.7338], ["O", 0.6606, 0.0383, 0.4534], ["O", 0.6979, 0.6586, 0.7817], ["O", 0.692, 0.7509, 0.2508], ["Dy", 0.0431, 0.7819, 0.7516], ["Dy", 0.0673, 0.3421, 0.8331], ["Dy", 0.2485, 0.2611, 0.3435], ["Dy", 0.2246, 0.5096, 0.1119], ["O", 0.6449, 0.1049, 0.8309], ["O", 0.9254, 0.4684, 0.8867], ["O", 0.4388, 0.1217, 0.0581], ["O", 0.4172, 0.0765, 0.6067], ["O", 0.954, 0.3753, 0.6601], ["O", 0.1696, 0.9893, 0.172], ["O", 0.1602, 0.2108, 0.9806], ["O", 0.8659, 0.2726, 0.4366], ["O", 0.9878, 0.6414, 0.6415], ["Dy", 0.5543, 0.7344, 0.6194], ["Dy", 0.0069, 0.1514, 0.0959], ["Al", 0.6847, 0.6352, 0.1443], ["Dy", 0.813, 0.8754, 0.1509], ["O", 0.3684, 0.3074, 0.4855], ["O", 0.2108, 0.4439, 0.9405], ["O", 0.3663, 0.17, 0.8185], ["O", 0.8548, 0.2678, 0.1876], ["O", 0.1063, 0.3488, 0.4518], ["O", 0.1057, 0.1705, 0.7346], ["Dy", 0.7636, 0.3161, 0.5923], ["Dy", 0.9707, 0.3741, 0.3131], ["O", 0.5573, 0.9002, 0.9461], ["Dy", 0.2824, 0.2223, 0.6385], ["Dy", 0.3166, 0.5228, 0.7966], ["Dy", 0.193, 0.0561, 0.8649], ["Dy", 0.6282, 0.0773, 0.0293], ["O", 0.2123, 0.3998, 0.6918], ["O", 0.3032, 0.3582, 0.1788], ["O", 0.9721, 0.7481, 0.1815], ["O", 0.7912, 0.9747, 0.985]]}, "structure_after_r2scan": {"lattice_angstrom": [[11.257, 0.167, -0.008], [0.167, 11.341, 0.511], [-0.008, 0.511, 11.439]], "sites_fractional": [["Al", 0.0597, 0.6356, 0.2544], ["Dy", 0.0039, 0.1864, 0.5566], ["Al", 0.7929, 0.352, 0.9277], ["Dy", 0.6842, 0.3628, 0.1684], ["Dy", 0.4939, 0.9987, 0.7728], ["O", 0.0341, 0.9962, 0.9611], ["O", 0.4857, 0.5553, 0.6944], ["Dy", 0.4703, 0.4766, 0.5251], ["O", 0.7654, 0.5256, 0.2345], ["O", 0.5585, 0.6169, 0.0797], ["O", 0.6288, 0.2567, 0.3204], ["O", 0.928, 0.0313, 0.4622], ["O", 0.0541, 0.7069, 0.9468], ["Dy", 0.9232, 0.5799, 0.0209], ["O", 0.5397, 0.6235, 0.4162], ["O", 0.2045, 0.8589, 0.4175], ["O", 0.7147, 0.3849, 0.7907], ["O", 0.4497, 0.4029, 0.8986], ["Dy", 0.5806, 0.5441, 0.9006], ["O", 0.568, 0.2942, 0.6042], ["Dy", 0.7268, 0.8307, 0.8695], ["O", 0.6748, 0.0034, 0.2118], ["Al", 0.2955, 0.7842, 0.8264], ["O", 0.7162, 0.7857, 0.4965], ["Dy", 0.8825, 0.0714, 0.8398], ["O", 0.2828, 0.8709, 0.9597], ["Dy", 0.5531, 0.2776, 0.797], ["Dy", 0.5934, 0.8773, 0.357], ["O", 0.6385, 0.8985, 0.7003], ["O", 0.7267, 0.5047, 0.5577], ["O", 0.9056, 0.2358, 0.9294], ["O", 0.4344, 0.8423, 0.2283], ["O", 0.3604, 0.6529, 0.9322], ["Dy", 0.3503, 0.0167, 0.1969], ["O", 0.8364, 0.1312, 0.6569], ["Dy", 0.7432, 0.6216, 0.4051], ["Dy", 0.1026, 0.5089, 0.5465], ["Dy", 0.5143, 0.1728, 0.4567], ["O", 0.21, 0.6791, 0.2121], ["O", 0.0863, 0.2112, 0.2642], ["Dy", 0.0859, 0.0088, 0.3525], ["O", 0.6672, 0.2665, 0.0047], ["O", 0.4453, 0.8354, 0.486], ["O", 0.4154, 0.8273, 0.7349], ["O", 0.882, 0.8898, 0.7597], ["Dy", 0.3284, 0.2831, 0.9994], ["Dy", 0.7893, 0.9503, 0.5837], ["Dy", 0.4458, 0.7784, 0.052], ["O", 0.7834, 0.7187, 0.0356], ["O", 0.2884, 0.5685, 0.4916], ["Dy", 0.7909, 0.1252, 0.326], ["O", 0.3726, 0.1237, 0.3337], ["O", 0.1761, 0.0969, 0.5068], ["Dy", 0.836, 0.5409, 0.7102], ["O", 0.2192, 0.6849, 0.7425], ["O", 0.7424, 0.4791, 0.005], ["O", 0.995, 0.5671, 0.3805], ["O", 0.0518, 0.5144, 0.1599], ["O", 0.9266, 0.0183, 0.2227], ["Dy", 0.3353, 0.722, 0.374], ["Dy", 0.1129, 0.8448, 0.0705], ["Dy", 0.292, 0.9276, 0.5702], ["O", 0.1903, 0.9083, 0.7458], ["O", 0.6597, 0.0327, 0.4524], ["O", 0.6932, 0.6617, 0.7877], ["O", 0.694, 0.7539, 0.2462], ["Dy", 0.0452, 0.77, 0.7584], ["Dy", 0.0648, 0.3381, 0.8265], ["Dy", 0.2538, 0.282, 0.33], ["Dy", 0.2343, 0.5414, 0.0723], ["O", 0.6368, 0.1078, 0.8318], ["O", 0.9238, 0.4657, 0.8791], ["O", 0.4291, 0.1169, 0.0543], ["O", 0.4102, 0.0719, 0.6043], ["O", 0.9475, 0.3791, 0.652], ["O", 0.1666, 0.9954, 0.1694], ["O", 0.1571, 0.2073, 0.974], ["O", 0.8597, 0.2757, 0.4346], ["O", 0.9862, 0.6399, 0.6456], ["Dy", 0.5595, 0.7379, 0.6298], ["Dy", 0.0095, 0.152, 0.0973], ["Al", 0.6944, 0.6437, 0.1447], ["Dy", 0.8217, 0.8805, 0.1537], ["O", 0.3694, 0.3162, 0.4766], ["O", 0.1984, 0.4417, 0.9278], ["O", 0.3642, 0.1728, 0.8084], ["O", 0.8568, 0.2752, 0.1839], ["O", 0.1079, 0.3428, 0.4526], ["O", 0.0972, 0.1658, 0.7351], ["Dy", 0.7635, 0.3138, 0.5942], ["Dy", 0.9684, 0.3754, 0.3068], ["O", 0.5559, 0.895, 0.9516], ["Dy", 0.2749, 0.2213, 0.6271], ["Dy", 0.311, 0.5214, 0.7821], ["Dy", 0.1983, 0.0544, 0.871], ["Dy", 0.6223, 0.0773, 0.0293], ["O", 0.2097, 0.3962, 0.6898], ["O", 0.3067, 0.3798, 0.16], ["O", 0.979, 0.757, 0.189], ["O", 0.7875, 0.9729, 0.9837]]}, "run_times": ["r²SCAN and HSE06 on the channel's crystal in our DFT code (4 atoms): 11 s on 16 vCPUs (Intel Xeon).", "melt, quench and vibrations of the glass with PET-MAD, 6 runs (100 atoms): 1,409 to 1,731 s each on 4 vCPUs (AMD EPYC).", "r²SCAN relaxation of the glass in our DFT code, 6 runs (100 atoms): 188 to 590 s each on 16 vCPUs (Intel Xeon).", "levels of the glass in our DFT code, once with HSE06 and twice with dielectric-dependent PBE0, 6 runs (100 atoms): 332 to 655 s each on 16 vCPUs (Intel Xeon).", "melt and quench of the insulator on the channel with PET-MAD, 10 runs (282 atoms): 509 to 1,681 s each on 16 vCPUs (AMD EPYC, Intel Xeon).", "r²SCAN relaxation of the stack in our DFT code, 10 runs (372 atoms): 455 to 1,634 s each on 16 vCPUs (Intel Xeon)."]}